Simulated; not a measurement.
{"formula": "VNi2Ir8", "space_group": "C2/m", "property": "electric field gradients and quadrupole couplings", "method": {"name": "r²SCAN", "program": "our DFT code", "known_error": "These runs use's own PAW data, which differ from the ground state's."}, "notes": ["The gradients are for atoms at rest. Vzz is the tensor's principal value of largest size. A coupling is the size of eQVzz/h, for the isotope's tabulated quadrupole moment Q (Stone, IAEA, INDC(NDS)-0833, 2021). A site's number counts its element's sites in the structure's order.", "Spin–orbit coupling is left out, which can move the gradients at and beside Ir. In our tests it moved some heavy elements' by next to nothing, and Bi's in Bi₂Se₃ by over half."], "caution": "Some of these results are doubtful; see the notes after them.", "values": {"sites": {"V": {"Vzz_1e21_V_per_m2": -0.48, "asymmetry": 0.21, "isotope": "51V", "quadrupole_coupling_size_MHz": 0.609, "highest_NQR_line_MHz": 0.13}, "Ni": {"Vzz_1e21_V_per_m2": -1.43, "asymmetry": 0.86, "isotope": "61Ni", "quadrupole_coupling_size_MHz": 5.61, "highest_NQR_line_MHz": 3.13}, "Ir1": {"Vzz_1e21_V_per_m2": 3.59, "asymmetry": 0.32, "Vzz_axis": "at 24° to its shortest bond (to Ni)", "isotope": "191Ir", "quadrupole_coupling_size_MHz": 70.9, "highest_NQR_line_MHz": 36.0}, "Ir2": {"Vzz_1e21_V_per_m2": 4.78, "asymmetry": 0.36, "Vzz_axis": "along c", "isotope": "191Ir", "quadrupole_coupling_size_MHz": 94.4, "highest_NQR_line_MHz": 48.2}, "Ir3": {"Vzz_1e21_V_per_m2": 7.18, "asymmetry": 0.74, "Vzz_axis": "at 47° to its shortest bond (to Ir)", "isotope": "191Ir", "quadrupole_coupling_size_MHz": 142, "highest_NQR_line_MHz": 77.0}, "Ir4": {"Vzz_1e21_V_per_m2": 4.89, "asymmetry": 0.71, "Vzz_axis": "at 38° to its shortest bond (to Ir)", "isotope": "191Ir", "quadrupole_coupling_size_MHz": 96.5, "highest_NQR_line_MHz": 52.2}}}, "structure": {"cell": {"a": 13.584, "b": 3.783, "c": 6, "beta": 105.79}, "sites": [["V", "2a", 0, 0, 0], ["Ni", "4i", 0.2735, 0, 0.3677], ["Ir", "4i", 0.0939, 0, 0.4538], ["Ir", "4i", 0.1817, 0, 0.9092], ["Ir", "4i", 0.3646, 0, 0.8202], ["Ir", "4i", 0.4567, 0, 0.2684]], "relaxed_in": "r²SCAN", "starting_structure": "a calculated one from the Alexandria database"}, "ground_state": {"method": "r²SCAN", "program": "our DFT code", "energy_above_hull_meV_per_atom": 48, "magnetic_order": "none"}, "notes_on_the_results": {"notes": ["By Löwdin's projections in our DFT code, Ir2's d orbitals hold 7.91 electrons, and dxy + dx²−y² − (dxz + dyz)/2 − dz² is −0.03, with z along the axis of Vzz; Ir3's d orbitals hold 7.88 electrons, and dxy + dx²−y² − (dxz + dyz)/2 − dz² is −0.05, with z along the axis of Vzz; Ir4's d orbitals hold 7.88 electrons, and dxy + dx²−y² − (dxz + dyz)/2 − dz² is −0.02, with z along the axis of Vzz. These counts move charge from anions to cations, so they compare only between sites with like neighbours, and to about 0.03 electron. A positive imbalance makes Vzz more positive, but uneven p orbitals, which aren't counted, often outweigh it.", "The gradient at Ir1, Ir2, Ir3 and Ir4 is less sure than the known error says.", "The gradient at Ni is less sure than the known error says. In our repeats of gradients over 0.3 × 10²¹ V/m² that passed our other checks, our DFT code's and VASP's sizes differed by over a quarter at 17 of 48 sites of Ni, against 4% of the sites of most other elements.", "At V and Ni, a coarser mesh of k-points may change the gradient by up to a quarter, or by 0.04 × 10²¹ V/m² where it is small.", "Where the asymmetry is near 1, Vzz's sign and axis say little."]}, "run_times": {"this_property": ["Our DFT code, r²SCAN single point with electric field gradients (11 atoms, 1,440 k-points): 71 s on 16 vCPUs (Intel Xeon).", "Our DFT code, r²SCAN single point with electric field gradients on a coarser k-mesh as a check (11 atoms, 640 k-points): 24 s on 4 vCPUs (AMD EPYC).", "Our DFT code, r²SCAN single point (11 atoms, 640 k-points): 19 s on 16 vCPUs (AMD EPYC).", "Together these used 26 vCPU-minutes."]}}